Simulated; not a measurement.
{"step": "MoO(CH3)F3* → MoOF3* + CH3*", "face": "Mo(110)", "about": "Part of a network of reactions for the thermal atomic layer deposition of Mo on itself. The slab was cut from the crystal at rev-vdW-DF2's lattice (a = 3.149 Å), and is 6.7 Å thick, with its lowest 50% of atoms held. In rev-vdW-DF2's tests of this slab with Cl, CO and an adatom, a finer k-mesh than the energies' moved an energy of adsorption by up to 0.03 eV (1.5%), a wider cell (where the site was the same) by 0.02 eV (0.8%), and more held layers by 0.02 eV (0.9%), where the percentages are of those energies' mean size. ", "method": "Plane-wave PAW DFT in our DFT code. rev-vdW-DF2 made the structures and vibrations, from starts that learned potentials proposed, and r²SCAN+rVV10, optB88-vdW and RPBE are single points on those structures. optB88-vdW is close kin to rev-vdW-DF2, so their agreement shows little, and RPBE has no dispersion, so it binds large fragments too weakly. A star marks what is adsorbed. Each fragment is alone in its cell on a clean face, where a film that grows is crowded and rough. Energies are electronic, with no zero-point energy unless they say so. The slab is Mo64, with its lowest 32 atoms held, in a cell of 1.12 nm² by 22.5 Å, with a dipole correction. Its k-mesh is 2×2 shifted for structures and 3×3 for energies, which are extrapolated from a Gaussian smearing of 0.2 eV. Each energy had a search for lower electronic states. rev-vdW-DF2's also tested for a magnet, and the other methods have spin only where it found one. Wavenumbers are with the slab held still, so by the reduced mass the stretch of a bond to one of its atoms is too low, by up to about half where that atom is much the lighter. Reactants and products are each at their lowest found, and apart, from runs that aren't among those timed here. Atoms count as bonded within 1.22 times the sum of their covalent radii plus 0.1 Å, and hollows of different stacking aren't told apart.", "search": "The learned potential PET-MAD began 18 scans and 40 guesses with the bonds half made, and refined the lowest, which it also tried at 24 other places. Another learned potential climbed from 32 copies of the lowest tops. DFT tried 3 of the lowest paths, and a lower one may exist. Moves between sites and conformers are taken to be faster than the step. One calculator jumped between all these structures, which is the likely cause of any warning on its trajectory's energy.", "known_errors": ["Against 15 barriers of small molecules on Ru, Rh, Ir and NiAl, derived from measurements (three are those of functionals that match molecular beams, one of them RPBE), the mean absolute error was 0.41 eV (46% of the mean size) in rev-vdW-DF2, 0.50 (55%) in r²SCAN+rVV10, 0.35 (39%) in optB88-vdW and 0.16 (18%) in RPBE. On average rev-vdW-DF2 put the 7 from the gas 0.56 eV (77%) too low, the 5 splittings on the surface 0.29 eV (31%) too low and the 3 recombinations 0.28 eV (22%) too high. In rev-vdW-DF2, 29 differences between them of over 0.2 eV (0.87 on average) were 58% off, and 86% had the right sign. So rev-vdW-DF2 missed our pass mark (0.2 eV and 25%, with differences under 50% off and 85% right in sign). RPBE met it. Trends between faces are barely tested. No measured case had a halogen, a precursor or a large ligand, or was on Mo or a silicide.", "In all 26 whole reactions that were checked against tabulated enthalpies (of metal halides, carbonyls and RuO₄), all four methods put the way from the gaseous precursor to the film too far uphill, by a mean 1.6 to 1.9 eV a molecule (47% to 57% of the mean size). Their spread doesn't show this error, and how it's shared among the steps is unknown.", "A random 162 steps were searched again on PET-MAD alone, about three times as hard and from another seed. In rev-vdW-DF2 its top was over 0.1 eV lower (about 14% of a typical barrier) in 24, and that much higher in 11. Only 10 of the lower ones were converged saddles that lead to the products, and those were at most 0.5 eV lower.", "As a test of the program alone, VASP made r²SCAN+rVV10 single points on the same structures for 1099 steps of smaller fragments without spin. Its barriers differed from our DFT code's by a mean 0.004 eV (0.6% of their mean size), and by at most 0.03."], "outcome": "The top is a saddle that was converged on DFT's forces, with a negative curvature along its mode. DFT relaxations from its two sides gave the structures before and after it. Those could stop at 0.05 eV/Å, so either may be a shelf and no true minimum.", "top_above_the_reactants_eV": {"rev-vdW-DF2": 0.27, "r²SCAN+rVV10": 0.28, "optB88-vdW": 0.33, "RPBE": 0.36, "range": "0.09 eV, 29% of their mean size (0.06 eV without RPBE)"}, "reaction_energy_eV": {"rev-vdW-DF2": -0.71, "r²SCAN+rVV10": -0.68, "optB88-vdW": -0.66, "RPBE": -0.87, "range": "0.21 eV, 29% of their mean size (0.05 eV without RPBE)", "signs": "agree"}, "rates": {"about": "By transition-state theory, at kT/h over the highest in free energy of the top and the two sides, with no tunnelling, diffusion or count of equivalent paths. Where two fragments meet, a constant is per site, and is to be multiplied by both coverages. The adsorbate's atoms vibrate harmonically on a rigid slab, with imaginary modes and those under 50 cm⁻¹ raised to that, which understates the entropy of what is loosely bound.", "°C": [200, 300, 400], "forward": {"rev-vdW-DF2_zero_point_change_to_the_top_eV": -0.06, "rev-vdW-DF2_prefactor_over_the_top_at_300_°C_per_s": "1.2e+13", "log10_rate_constant_per_s": {"rev-vdW-DF2": [10.7, 11.2, 11.5], "r²SCAN+rVV10": [10.7, 11.1, 11.5], "optB88-vdW": [10.1, 10.7, 11.1], "RPBE": [9.8, 10.4, 10.8], "range": [0.9, 0.8, 0.7], "range_without_RPBE": [0.6, 0.5, 0.4]}}, "backward": {"rev-vdW-DF2_zero_point_change_to_the_top_eV": -0.02, "rev-vdW-DF2_prefactor_over_the_top_at_300_°C_per_s": "5.8e+12", "log10_rate_constant_per_s": {"rev-vdW-DF2": [2.5, 4.3, 5.6], "r²SCAN+rVV10": [2.7, 4.5, 5.7], "optB88-vdW": [2.3, 4.2, 5.5], "RPBE": [-0.2, 2.1, 3.7], "range": [2.9, 2.4, 2.0], "range_without_RPBE": [0.4, 0.3, 0.2]}}}, "in_rev-vdW-DF2": {"apart": {"MoO(CH3)F3*": "Mo to 4 Mo; C to 1 Mo; H to 1 Mo; F to 1 Mo (×2); O to 3 Mo", "MoOF3*": "Mo to 4 Mo; F to 1 Mo (×2); O to 1 Mo", "CH3*": "C to 3 Mo"}, "along_the_path": {"before": {"eV_against_the_top_on_the_structures_mesh": -0.01, "parting_Mo1–C2_Å": 2.52, "bonded": "Mo to 4 Mo; C to 2 Mo; H to 1 Mo; F to 1 Mo (×2); O to 3 Mo"}, "top": {"eV_against_the_top_on_the_structures_mesh": 0.0, "parting_Mo1–C2_Å": 2.66, "bonded": "Mo to 4 Mo; C to 2 Mo; H to 1 Mo; F to 1 Mo (×2); O to 3 Mo"}, "after": {"eV_against_the_top_on_the_structures_mesh": -0.21, "parting_Mo1–C2_Å": 3.29, "bonded": "Mo to 4 Mo; C to 3 Mo; H to 1 Mo (×2); F to 1 Mo (×2); O to 3 Mo"}}, "at_the_top": {"bonds_to_the_slab_Å": {"Mo1–Mo(s)": [2.46, 2.74, 2.88, 2.99], "C2–Mo(s)": [2.32, 2.4], "H4–Mo(s)": [2.06], "F7–Mo(s)": [2.14], "F8–Mo(s)": [2.17], "O9–Mo(s)": [2.1, 2.14, 2.18]}, "own_bonds_Å": {"Mo1–C2": 2.66, "C2–H3": 1.12, "C2–H4": 1.14, "C2–H5": 1.12, "Mo1–F6": 1.93, "Mo1–F7": 2.04, "Mo1–F8": 2.05, "Mo1–O9": 2.07}, "bader_charge_e": -1.95, "bader_charges_e": {"Mo1": 1.55, "C2": -0.47, "H3": 0.06, "H4": -0.01, "H5": -0.01, "F6": -0.63, "F7": -0.67, "F8": -0.68, "O9": -1.09}, "work_function_eV": {"clean": 4.84, "with_it": 5.33}, "d_band_centre_of_the_bonded_atoms_when_clean_eV": -0.21, "largest_move_of_a_slab_atom_Å": 0.17, "wavenumbers_cm-1": "68i 65 92 103 144 153 186 201 255 264 298 306 357 375 405 411 440 466 574 595 720 1192 1342 1413 2507 2713 2803", "structure_Å": "Mo1 0.00 0.00 2.01; C2 -0.67 -2.57 1.89; H3 -0.37 -2.08 2.85; H4 -0.02 -3.50 2.03; H5 -1.72 -2.88 2.13; F6 -0.51 0.03 3.87; F7 1.10 1.71 2.23; F8 1.84 -0.87 2.27; O9 -1.97 -0.14 1.39; Mo(s) -0.70 -1.23 0.00; Mo(s) -1.58 1.49 0.12; Mo(s) 2.07 -1.03 0.11; Mo(s) 1.17 1.57 0.10; Mo(s) 0.32 -3.69 0.01; Mo(s) -3.46 -0.97 0.09"}}, "run_times": ["a search for a fragment's poses with the learned potential PET-MAD (73 atoms): 654 s on 16 vCPUs (AMD EPYC).", "a search for a step's saddles with the learned potential PET-MAD (73 atoms): 979 s on 16 vCPUs (AMD EPYC).", "rev-vdW-DF2 search for a saddle and its ends in our DFT code, with the learned potential PET-MAD choosing the steps, 2 runs (73 atoms): 553 to 1,626 s each on 16 vCPUs (AMD EPYC, Intel Xeon).", "rev-vdW-DF2 relaxation of a slab in our DFT code (64 atoms): 29 s on 16 vCPUs (AMD EPYC).", "rev-vdW-DF2 single point on a slab in our DFT code, with a search for lower electronic states, 3 runs (64 to 73 atoms): 19 to 394 s each on 16 vCPUs (AMD EPYC).", "r²SCAN+rVV10 single point on a slab in our DFT code, with a search for lower electronic states, 2 runs (64 to 73 atoms): 123 to 284 s each on 16 vCPUs (AMD EPYC).", "optB88-vdW single point on a slab in our DFT code, with a search for lower electronic states, 2 runs (64 to 73 atoms): 37 to 52 s each on 16 vCPUs (AMD EPYC).", "RPBE single point on a slab in our DFT code, with a search for lower electronic states, 2 runs (64 to 73 atoms): 32 to 58 s each on 16 vCPUs (AMD EPYC).", "searches for saddles and their ends with a learned potential, and not DFT (73 atoms): 29 s on one shared H100.", "rev-vdW-DF2 force constants of an adsorbate by finite differences in our DFT code, 2 runs (73 atoms): 428 to 1,016 s each on 16 vCPUs (AMD EPYC, Intel Xeon)."]}